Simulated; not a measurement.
{"formula": "CuAl3P2Se2", "space_group": "P-4m2", "property": "surface energy and band edges", "of": {"face": "(1 1 4)", "termination": "CuAl3P2Se2, with CuAl3P2Se2 at 1.96 Å beneath it as cut"}, "method": {"name": "r²SCAN on a slab, with HSE06 for the band edges that are marked so", "program": "dft", "known_error": "In our tests on ten faces, ionisation energies were on average 0.4 eV off in HSE06 and 0.8 in r²SCAN, and up to 1.1 and 1.7 too low (MgO), and seven faces' affinities 0.3 and 0.4 eV off on average, and up to 0.9 and 1.2; the surface energy is untested."}, "notes": ["The band edges are the crystal's own, and leave out the face's states in the gap.", "The cut breaks 4.6 Al–P (2.37 to 2.38 Å), 2.3 Al–Se (2.42 Å) and 2.3 Cu–Se (2.40 Å) bonds per nm², for the two new faces together.", "The slab is bare and stoichiometric. A learned potential (PET-OMat) chose its cut and starting positions, from which r²SCAN relaxed it, with its middle held. A reconstruction may have been missed.", "The remaining notes are on the crystal's structure and ground state.", "r²SCAN puts Cu's and Ag's filled d levels too high, so such a compound's gap is typically 0.6 to 1.1 eV too narrow, and can close."], "values": {"surface_energy_J_per_m2": 0.75, "ionisation_energy_eV": 5.07, "electron_affinity_eV": 3.87, "ionisation_energy_hse06_eV": 5.69, "electron_affinity_hse06_eV": 3.79, "gap_at_face_eV": 0.78, "empty_surface_states_below_conduction_bottom_eV": 0.42, "tensile_surface_stress_averaged_over_directions_N_per_m": 0.6, "outer_atoms_move_out_from_slab_middle_A": {"Al": {"least": -0.58, "greatest": -0.47}, "P": 0.13, "Se": {"least": 0.08, "greatest": 0.4}, "Cu": -0.56}}, "structure": {"cell": {"a": 3.891, "c": 11.126}, "sites": [["Cu", "1a", 0, 0, 0], ["Al", "1d", 0, 0, 0.5], ["Al", "2f", 0.5, 0.5, 0.2558], ["P", "2g", 0, 0.5, 0.3773], ["Se", "2g", 0, 0.5, 0.8731]], "relaxed_in": "r²SCAN", "starting_structure": "a calculated one, made by putting other elements into a structure from the Materials Project or the Crystallography Open Database and relaxing it with the learned potential PET-OMat", "slab": {"atoms": 72, "thickness_A": 17.6, "surface_cell": {"a": 5.5, "b": 15.65, "gamma": 90.0}}}, "ground_state": {"method": "r²SCAN", "program": "dft", "energy_above_hull_meV_per_atom": 6, "magnetic_order": "none"}, "run_times": {"this_property": ["The learned potential PET-OMat, first guess at the structure, which DFT may not use (8 atoms): 9 s on 4 vCPUs (AMD EPYC).", "The learned potential PET-OMat, screening and relaxations of candidate slabs, 2 runs (at most 128 atoms): 32 s (1 face) and 3.5 min (14 faces) on 16 vCPUs (Intel Xeon).", "r²SCAN relaxation in a fixed cell (16 atoms, 9 k-points, cell with vacuum, 4 steps): 10 s on 4 vCPUs (AMD EPYC).", "r²SCAN relaxation in a fixed cell, 3 runs (cell with vacuum): from 14 s (32 atoms, 9 k-points, 4 steps) to 98 s (72 atoms, 8 k-points, 6 steps) on 16 vCPUs (AMD EPYC), summing to 2.8 min.", "r²SCAN single point, 5 runs: from 8 s (16 atoms, 48 k-points) to 28 s (32 atoms, 16 k-points, cell with vacuum) on 4 vCPUs (AMD EPYC), summing to 79 s.", "r²SCAN single point, 3 runs (cell with vacuum): from 26 s (48 atoms, 6 k-points) to 67 s (72 atoms, 12 k-points) on 16 vCPUs (AMD EPYC), summing to 2.0 min.", "r²SCAN single point with band energies, 2 runs (cell with vacuum): 20 s (32 atoms, 16 k-points, bands at 17 k-points) and 2.2 min (72 atoms, 12 k-points, bands at 18 k-points) on 16 vCPUs (AMD EPYC).", "r²SCAN single point with band energies, 2 runs (8 atoms, bands at 1 k-point): 8 s (147 k-points) and 8 s (50 k-points) on 4 vCPUs (AMD EPYC).", "HSE06 single point with band energies (8 atoms, 147 k-points, bands at 3 k-points): 32 s on 16 vCPUs (AMD EPYC).", "HSE06 single point, 2 runs (cell with vacuum): 54 s (16 atoms, 9 k-points) and 1.8 h (48 atoms, 6 k-points) on 16 vCPUs (AMD EPYC).", "Together these used 32 vCPU-hours.", "These runs were for 2 cuts of its faces together."]}}